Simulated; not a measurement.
{"formula": "Zr2FePtBi2", "space_group": "I-42d", "property": "magnetic ground state among collinear orders", "method": {"name": "r²SCAN", "program": "dft", "known_error": "On insulators without a U in our tests, it told rightly whether a magnet has a net moment or is an antiferromagnet in 124 of 135, missed measured ordered moments by 0.4 μB on average, and gave an order to 9 of 22 that really have none. Its competing phases and elements may have used one too. Put on one zero, their energies agreed within 0.13 meV per atom in nine of ten, but about one magnetic run in fifty ended in another state."}, "notes": ["The values leave out spin–orbit coupling.", "r²SCAN puts the magnetic metals Cr, Fe and Co too low in energy beside many of their compounds, so one that has been made can seem unstable, most of all where that element is among its competing phases."], "caution": "Some of these results are doubtful; see the notes after them.", "structure": {"cell": {"a": 6.374, "c": 12.62}, "sites": [["Zr", "8d", 0.2437, 0.25, 0.125], ["Fe", "4a", 0, 0, 0], ["Pt", "4b", 0, 0, 0.5], ["Bi", "8d", 0.7707, 0.25, 0.125]], "relaxed_in": "r²SCAN", "starting_structure": "a calculated one from the Open Quantum Materials Database"}, "values": {"magnetic_order": "none", "kind_of_order_is_decided_in_this_method": true, "net_moment_μB_per_formula_unit": 0.0}, "ground_state": {"method": "r²SCAN", "program": "dft", "energy_above_hull_meV_per_atom": 71}, "notes_on_the_results": {"notes": ["No moments survive from a start with parallel spins.", "Spin–orbit coupling narrows the gap in r²SCAN little, if at all. In our tests on such compounds of Pb, Bi or Po, that gap was typically 20 to 30% narrower than HSE06's, which may itself be too wide."]}}